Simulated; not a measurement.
{"formula": "IrPTe", "space_group": "P2_13", "property": "band gap", "method": {"name": "HSE06, without phonons or spin–orbit coupling, but for the values that name the coupling", "program": "dft", "known_error": "In our tests on nine compounds of Pd, Pt or Ir without moments, none an oxide, fluoride or chloride, HSE06 missed the measured gap by 0.3 eV on average, either way."}, "notes": ["In our tests on eight semiconductors of Ru or Ir, HSE06's gaps were 0.3 eV wider than measured on average, and r²SCAN's were the nearer in six.", "HSE06's band edges were sought on its k-mesh, at points where the ground state's bands lie at or near their edges, and where its own levels pointed to a narrower gap. So a place that symmetry doesn't fix is usually taken from those bands, and is only rough.", "The change that spin–orbit coupling makes to the gap is from HSE06 made self-consistent with it.", "Coordinates of k are in the reciprocal axes of the conventional cell."], "caution": "The crystal's structure or ground state is in some doubt; see the notes after the results.", "values": {"band_gap_eV": 1.55, "gap_type": "indirect", "valence_top_at": "near k = (0.37, 0.37, 0.03)", "conduction_bottom_at": "Γ", "least_direct_gap_eV": 2.24, "least_direct_gap_at": "near k = (0.31, 0, 0.28)", "band_gap_with_spin_orbit_eV": 1.46, "least_direct_gap_with_spin_orbit_eV": 2.13}, "structure": {"cell": {"a": 6.063}, "sites": [["Ir", "4a", 0.2702, 0.2702, 0.2702], ["P", "4a", 0.8686, 0.8686, 0.8686], ["Te", "4a", 0.6294, 0.6294, 0.6294]], "relaxed_in": "r²SCAN", "starting_structure": "a calculated one from the Alexandria database"}, "ground_state": {"method": "r²SCAN", "program": "dft", "energy_above_hull_meV_per_atom": 7, "band_gap_eV": 1.12, "band_gap_with_spin_orbit_eV": 1.03, "magnetic_order": "none"}, "notes_on_the_results": {"notes": ["The remaining notes are on the crystal's structure and ground state.", "Learned potentials relaxed some other structures of this formula and put them higher, and DFT didn't calculate them, so one may still be lower."]}, "run_times": {"this_property": ["HSE06 single point with band energies, 2 runs (12 atoms): 22 s (3×3×3 k-mesh, bands at 2 k-points) and 67 s (5×5×5 k-mesh, bands at 3 k-points) on 16 vCPUs (AMD EPYC).", "HSE06+SOC single point with band energies (12 atoms, 3×3×3 k-mesh, bands at 2 k-points): 2.1 min on 16 vCPUs (AMD EPYC).", "Together these used 57 vCPU-minutes."]}}